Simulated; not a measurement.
{"formula": "MgPd6Al", "space_group": "P4/mmm", "property": "optical response and colour of a metal", "method": {"name": "r²SCAN", "program": "dft", "known_error": "In our tests on 21 metals, its reflectance near 633 nm missed the measured one by 4 percentage points in the median, but by 19 to 28 in copper, TiN and AuAl₂, and in an earlier test by 38 in VN."}, "notes": ["The spectrum is that of independent particles, without local fields or spin–orbit coupling. The free electrons' damping isn't calculated, but taken as 0.1 eV. The transitions between bands are smeared by 0.1 eV, and their lifetimes, which would smooth peaks and dips, are left out.", "A reflectance is a flat surface's at normal incidence, and the colour is that of its mirror reflection in daylight. They and ε are means over polarisations. The film is free-standing and has that mean ε, and the sunlight is AM1.5G. The sphere is far smaller than the wavelength, and a value for a range is a mean over photon energy.", "The lowest plasmon is taken as the first energy at which ε₁ rises through zero with an ε₂ under 2, or under 5 if that zero is sharp."], "structure": {"cell": {"a": 5.551, "c": 3.852}, "sites": [["Mg", "1a", 0, 0, 0], ["Pd", "2f", 0, 0.5, 0], ["Pd", "4k", 0.2557, 0.2557, 0.5], ["Al", "1c", 0.5, 0.5, 0]], "relaxed_in": "r²SCAN", "starting_structure": "a calculated one from the Alexandria database"}, "values": {"unscreened_plasma_energy_of_free_electrons_eV": 5.31, "least_unscreened_plasma_energy_over_polarisations_eV": 5.23, "polarisation_of_plasmon_and_onset": "none, as they are those of the mean ε", "lowest_plasmon_eV": null, "interband_onset_eV": null, "reflectance_percent": {"450 nm": 62, "550 nm": 63, "633 nm": 61, "650 nm": 61}, "permittivity_at_633_nm": {"ε1": -6.0, "ε2": 23}, "interband_ε2": {"0.5 eV": 75, "0.75 eV": 51, "1 eV": 27, "1.25 eV": 19, "1.5 eV": 21, "2 eV": 22, "3 eV": 10, "5 eV": 5.0}, "plasmonic_quality_−ε1/ε2_at_633_nm": 0.26, "colour_CIELAB": {"L*": 83, "a*": -2, "b*": 0, "C*": 2}, "sunlight_absorbed_by_an_opaque_piece_percent": 34, "daylight_through_a_10_nm_film_percent": 20, "width_of_hyperbolic_range_eV": 0.0, "absorption_of_a_small_sphere_in_water_um2_per_um3": {"400 to 700 nm": 16, "700 to 1350 nm": 5.4}, "mean_interband_ε2_from_800_to_2500_nm": 36}, "ground_state": {"method": "r²SCAN", "program": "dft", "energy_above_hull_meV_per_atom": 29, "magnetic_order": "none"}, "notes_on_the_results": {"notes": ["The free electrons' plasma energy is 5.31 eV (5.2 across c and 5.5 along c). The mean ε₁ first rises through zero at 6.83 eV, but with an ε₂ of 3.2 that is too damped to count as a plasmon. With such a loss a zero counts only if its width is under a fifth of its energy, and this one's width is more than that energy. The mean ε has no plasmon up to 24 eV.", "Up to 8 eV, the mean ε₂ of the transitions between bands has a local peak of 26 at 1.8 eV. It is already over 1 at 0.3 eV, the lowest energy that is looked at, so no onset is given.", "At 633 nm, depending on the polarisation, it reflects 62% across c and 59% along c, a contrast of 3 points.", "The absorption of a small sphere of it in water has no strong, clear peak between 0.5 and 5 eV, but rises to 97 μm² per μm³ by 5 eV. The sphere's plasmon needs ε₁ near −3.5 and a small ε₂.", "From 6.76 eV to 6.83 eV, ε₁ is negative for one polarisation and positive for another, and that is the widest of several such stretches. But to count as hyperbolic it has to be larger in size than ε₂ in both, and no such range is 0.05 eV wide. Within that stretch it comes nearest at 6.82 eV, where ε is −0.02 + 3.2i across c and 0.02 + 3.3i along c."]}, "run_times": {"this_property": ["r²SCAN single point with independent-particle optics (8 atoms, 504 k-points, 252-point k-mesh for the optics, 129 bands, k·p interpolation between the k-points): 87 s on 4 vCPUs (AMD EPYC)."]}}